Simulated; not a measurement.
{"formula": "GaAlTe2", "space_group": "P-6m2", "property": "effective masses", "method": {"name": "r²SCAN+rVV10 without spin–orbit coupling or phonons, as the bare bands' conductivity masses, averaged over each edge's carriers at 300 K", "program": "The DFT code and BoltzTraP2 26.3.1", "known_error": "In our tests against HSE06 with spin–orbit coupling, r²SCAN's mean masses were 8% off for the electrons of 12 semiconductors and 13% off for the holes of nine, which were mostly too light."}, "notes": ["A carrier's mass is the harmonic mean over directions.", "The distance to the next band is the least at one k-point, among the states within 0.1 eV of the edge.", "Spin–orbit coupling on its heavy atoms can change the masses markedly.", "The remaining notes are on the crystal's structure and ground state.", "Without spin–orbit coupling, a narrow gap in r²SCAN+rVV10 of a compound of Sb, Te, Hg or Tl can be too wide as well as too narrow."], "caution": "The crystal's structure or ground state is in some doubt; see the notes after the results.", "values": {"electron_mass_mₑ": 0.41, "electron_masses_by_direction_mₑ": {"in the ab plane": 0.31, "along c": 1.1}, "electron_density_of_states_mass_mₑ": 1.0, "effective_density_of_conduction_states_at_300_K_per_cm3": 2.6e+19, "conduction_bottom_at": "L", "distance_to_the_next_conduction_band_eV": 0.25, "hole_mass_mₑ": 0.35, "hole_masses_by_direction_mₑ": {"in the ab plane": 1.1, "along c": 0.15}, "hole_density_of_states_mass_mₑ": 0.56, "effective_density_of_valence_states_at_300_K_per_cm3": 1.1e+19, "valence_top_at": "Γ", "distance_to_the_next_valence_band_eV": 0.95}, "structure": {"cell": {"a": 4.076, "c": 17.142}, "sites": [["Ga", "2g", 0, 0, 0.0708], ["Al", "2h", "1/3", "2/3", 0.4253], ["Te", "2g", 0, 0, 0.3513], ["Te", "2i", "2/3", "1/3", 0.144]], "relaxed_in": "r²SCAN+rVV10", "starting_structure": "a calculated one, made by putting other elements into a structure from the Materials Project or the Crystallography Open Database and relaxing it with the learned potential PET-OMat"}, "ground_state": {"method": "r²SCAN+rVV10", "program": "dft", "energy_above_hull_meV_per_atom": 14, "magnetic_order": "none"}, "notes_on_the_results": {"notes": ["The remaining notes are on the crystal's structure and ground state.", "The crystal lies 14 meV per atom above another structure of this formula, one from our own calculations in space group Cm."]}, "run_times": {"this_property": ["r²SCAN+rVV10 single point with band energies, 2 runs (8 atoms, 128 k-points): 20 s (bands at 28 k-points) and 24 s (bands at 49 k-points) on 4 vCPUs (AMD EPYC).", "r²SCAN+rVV10 single point with band energies, 4 runs (8 atoms, 128 k-points): from 11 s (bands at 96 k-points) to 39 s (bands at 320 k-points) on 16 vCPUs, summing to 77 s.", "BoltzTraP2, band interpolation and Boltzmann transport (8 atoms, 3 bands, 282 irreducible k-points): 24 s on 4 vCPUs (AMD EPYC).", "Together these used 25 vCPU-minutes."]}}